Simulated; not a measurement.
{"formula": "MnZr2TaO8", "space_group": "C2/m", "property": "magnetocrystalline anisotropy and orbital moments", "method": {"name": "r²SCAN with spin–orbit coupling, in the projected form, by second variation", "program": "dft", "known_error": "Our tests hardly cover such a crystal, and so don't give its error. r²SCAN has no unique form for spins that can tilt. On 60 random magnets with small cells, in the DFT code but with older PAW data and coarser k-meshes, the spin–orbit part in its multicollinear form, which we trust less, differed from the projected form's by a median of 21%, and had the other sign for 6. In the projected form, second variation came within 10% of self-consistent runs for 56 of the 58 of those that had both."}, "notes": ["These values belong to the calculated collinear order, which may well not be the real one, and another order would have others.", "The anisotropy field is 2K/M, the magnetic hardness is √(K/μ₀M²), and the bound on the energy product is for a coercivity as large as that field.", "With so heavy an element, second variation can be a third off a self-consistent result.", "None of the insulators with first-row d³ or high-spin d⁵ ions that we set against measurement had a measured anisotropy over 0.3 meV per magnetic atom. Where the calculated one was larger, PBE and r²SCAN have differed by as much as a factor of two or three.", "The anisotropy is for 0 K, and includes the dipolar energy. We haven't tested the orbital moments against measurements.", "An element's sites are numbered as they come in the structure.", "The remaining notes are on the crystal's structure and ground state.", "In our tests on oxides, the gap in r²SCAN with a U missed measured ones by 0.5 eV on average, and was about as often too wide as too narrow.", "r²SCAN+U can choose the wrong magnetic order, or give one to a crystal that really has none."], "caution": "Some of these results are doubtful; see the notes after them.", "values": {"anisotropy_constant_MJ_per_m3": 0.65, "anisotropy_energy_meV_per_magnetic_atom": 0.59, "easy_axis": "[1 0 −0.82]", "hard_axis": "[0.74 0 1]", "direction_is_clear_of_the_known_error": null, "anisotropy_field_T": 5.1, "magnetic_hardness_parameter": 2.8, "bound_on_the_energy_product_kJ_per_m3": 21, "spin_magnetisation_T": 0.32, "orbital_moments_μB": {"spins along [1 0 −0.82]": {"Mn": -0.023}, "spins along b": {"Mn": -0.011}}}, "structure": {"cell": {"a": 6.813, "b": 6.64, "c": 6.401, "beta": 92.61}, "sites": [["Mn", "2a", 0, 0, 0], ["Zr", "4i", 0.4939, 0, 0.2451], ["Ta", "2c", 0, 0, 0.5], ["O", "4g", 0, 0.2953, 0], ["O", "4h", 0, 0.2986, 0.5], ["O", "4i", 0.1769, 0, 0.252], ["O", "4i", 0.205, 0, 0.7226]], "relaxed_in": "r²SCAN+U (U = 1.7 eV on Mn)", "starting_structure": "a calculated one from the Alexandria database"}, "ground_state": {"method": "r²SCAN+U", "program": "dft", "energy_above_hull_meV_per_atom": 56, "magnetic_order": "ferromagnetic", "kind_of_order_is_decided_in_this_method": false}, "notes_on_the_results": {"notes": ["These values may be far off, even in sign, since it is an insulator whose Mn has 4 of one spin's d orbitals, and none of the other's, over 80% full.", "Spin–orbit coupling is added to the collinear state by second variation. In r²SCAN the spin moments within atomic spheres are Mn 3.35, O4 0.04 μB. This calculation leaves out the U, so its moments and gap differ from the ground state's. Without spin–orbit coupling, and on a rough k-mesh, the gap is about 1.2 eV.", "The easiest direction comes out as [1 0 −0.82]. Spins along b cost 0.59 meV per magnetic atom more, and along [0.74 0 1], the hardest, 0.68. The barrier between the first two is K = 0.65 MJ/m³.", "In meV per magnetic atom, the energy along b less that along [1 0 −0.82] is made of +0.59 from spin–orbit coupling in second variation and −0.01 from the dipolar fields between the atoms (without a sample's shape). Half the change in each element's spin–orbit energy is Mn +0.61, Zr +0.01, Ta −0.01, O −0.02. That splits what two elements cause together equally between them, and would add up to the first part if second order were exact.", "Orbital moments are means over a site's atoms, projected on orthogonalised (Löwdin) atomic orbitals, in second variation, and positive where parallel to the atom's spin.", "The dipolar part is summed over the spin density of the run without spin–orbit coupling. It leaves out each atom's field on itself, taking an atom to be all the points that lie nearest to it. With touching spheres as the atoms, it would be +0.02 meV per magnetic atom, in place of −0.01.", "In its projected form, r²SCAN sees the spin density only along the direction that is being tested, so a tilt of the spins away from that direction has no exchange field.", "The finest k-mesh has 600 points, with a smearing of 0.05 eV. The directions are compared by their free energies at that smearing. The PAW data and the cutoff, of 594 eV, are the defaults of the DFT code.", "The remaining notes are on the crystal's structure and ground state.", "The magnetic order is undecided, since the lowest states are too close to rank with confidence."]}, "run_times": {"this_property": ["r²SCAN single point (12 atoms, 75 k-points, spin-polarised): 32 s on 4 vCPUs (Intel Xeon).", "NumPy and SciPy, dipolar sum over the spin density: 12 s on 4 vCPUs (Intel Xeon).", "r²SCAN single point with force-theorem magnetic anisotropy, continued from the converged state (12 atoms, 75 k-points, 600-point k-mesh for the non-self-consistent bands, spin-polarised): 3.8 min on 4 vCPUs (Intel Xeon).", "Together these used 18 vCPU-minutes."]}}